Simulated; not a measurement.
{"formula": "Mo3Al2C", "space_group": "P4_132", "property": "core-level shift in X-ray photoemission", "of": {"line": "C 1s", "reference": "graphite, in space group 194"}, "method": {"name": "r²SCAN without spin–orbit coupling, with a core electron lifted to the Fermi level on one atom in a supercell of 48 atoms, and the valence electrons relaxed (ΔSCF). Our own script subtracts the reference crystal's result", "program": "VASP 6.6.1", "known_error": "In our tests on 43 lines of metals it missed the measured shifts by 0.3 eV on average, and Pd's and Pt's in intermetallics were about 0.6 too high."}, "notes": ["A positive shift is a higher binding energy than the reference's. The initial-state part is from the level's depth in the ground state, and the screening part is positive where the hole is screened less well than in the reference. Satellites, vibrations and surfaces are left out.", "The level's depth is from the crystal's own cell, and the screening part from two runs of the supercell with the same settings, with the hole and without. There the hole's atom is a species of its own, and the others may have softer PAW files.", "The reference was calculated at its measured structure."], "values": {"binding_energy_from_the_fermi_level_eV": 283.02, "binding_energy_shift_eV": -1.38, "initial_state_part_eV": -0.06, "screening_part_eV": -1.31, "counted_from": "the Fermi level", "reference_counted_from": "the Fermi level"}, "structure": {"cell": {"a": 6.853}, "sites": [["Mo", "12d", 0.125, 0.2015, 0.4515], ["Al", "8c", 0.0668, 0.0668, 0.0668], ["C", "4a", 0.375, 0.375, 0.375]], "relaxed_in": "r²SCAN", "starting_structure": "a calculated one from the Materials Project"}, "ground_state": {"method": "r²SCAN", "program": "our DFT code", "energy_above_hull_meV_per_atom": 61, "magnetic_order": "none"}, "run_times": {"this_property": ["VASP, r²SCAN ground state with its core levels, 2 runs: 23 s (4 atoms, 7,290 k-points) and 2.6 min (24 atoms, 250 k-points) on 16 vCPUs (AMD EPYC).", "VASP, r²SCAN ΔSCF core-level binding energy from a ground state and a core-hole run, 2 runs: 6.3 min (96 atoms, 48 k-points) and 21 min (48 atoms, 4×4×4 k-mesh) on 16 vCPUs (AMD EPYC).", "Together these used 8.1 vCPU-hours.", "Its runs, timed or not, include those on its reference."]}}